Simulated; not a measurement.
{"formula": "Ba2B10O17", "space_group": "P-1", "property": "the band gap as a Kohn–Sham gap plus an explicit derivative discontinuity", "method": {"name": "the GLLB-SC potential, starting from the crystal as relaxed in r²SCAN", "program": "GPAW 26.7.0", "run_in": "GLLB-SC", "in_general": "Kuisma and colleagues' potential (2010) models exact exchange, and jumps when an electron is added. It runs self-consistently on the ground state's structure, in any antiferromagnetic order, without spin–orbit coupling. Against measured gaps (Tran and Blaha's list, 2017), at measured cells, ours err by 0.35 eV without bias for 29 common s–p semiconductors. They average 0.8 eV too high for 19 wide-gap insulators, and 0.9 too low for four copper(I) compounds. GPAW gives the levels and the discontinuity, and our own scripts find the band edges. Any check in JDFTx uses pseudopotentials from an atomic solver of our own, since it can't read GPAW's files."}, "values": {"band_gap_in_GLLB-SC_in_eV": 10.02, "excess_of_the_least_direct_gap_over_the_band_gap_in_GLLB-SC_in_eV": 0.08}, "structure": {"cell": {"a": 6.732, "b": 9.926, "c": 10.116, "alpha": 76.09, "beta": 82.74, "gamma": 72.88}, "sites": [["Ba", "2i", 0.2279, 0.4775, 0.2097], ["Ba", "2i", 0.2477, 0.0219, 0.278], ["B", "2i", 0.0142, 0.7686, 0.4742], ["B", "2i", 0.1356, 0.2497, 0.9798], ["B", "2i", 0.2164, 0.7069, 0.8839], ["B", "2i", 0.2365, 0.5045, 0.5308], ["B", "2i", 0.247, 0.1071, 0.6979], ["B", "2i", 0.2698, 0.9905, 0.9532], ["B", "2i", 0.2727, 0.7991, 0.6299], ["B", "2i", 0.3008, 0.3894, 0.7828], ["B", "2i", 0.3577, 0.2436, 0.4765], ["B", "2i", 0.5038, 0.729, 0.0108], ["O", "2i", 0.0509, 0.1337, 0.6602], ["O", "2i", 0.0706, 0.6654, 0.9774], ["O", "2i", 0.1343, 0.0976, 0.0087], ["O", "2i", 0.121, 0.6242, 0.4482], ["O", "2i", 0.1603, 0.3117, 0.8327], ["O", "2i", 0.1564, 0.7767, 0.7538], ["O", "2i", 0.1668, 0.2311, 0.4301], ["O", "2i", 0.1674, 0.8293, 0.5153], ["O", "2i", 0.2491, 0.498, 0.6675], ["O", "2i", 0.2949, 0.2629, 0.0552], ["O", "2i", 0.3216, 0.0087, 0.8155], ["O", "2i", 0.3642, 0.8659, 0.0396], ["O", "2i", 0.3462, 0.3953, 0.4693], ["O", "2i", 0.3976, 0.1577, 0.6145], ["O", "2i", 0.4157, 0.6702, 0.9194], ["O", "2i", 0.4742, 0.8022, 0.6258], ["O", "2i", 0.469, 0.374, 0.8519]], "relaxed_in": "r²SCAN", "starting_structure": "a measured one from the Crystallography Open Database"}, "notes_on_the_results": {"notes": ["Band gap in GLLB-SC, by GPAW, on the structure that r²SCAN gave: 10.02 eV, indirect, from the zone-boundary point k = (0.5, 0, 0) to Γ. The least direct gap is 10.11 eV, at Γ. Here k is in the reciprocal axes of the conventional cell.", "The Kohn–Sham levels lie 7.33 eV apart, and the derivative discontinuity raises the empty ones by 2.69 eV.", "Band gap in r²SCAN itself, by our DFT code in the ground state: 6.47 eV, indirect, from the zone-boundary point k = (0.5, 0, 0) to Γ."]}, "run_times": {"this_calculation": ["GPAW, GLLB-SC ground state and band-edge search (58 atoms, 18 k-points): 2.9 h on 16 vCPUs (Intel Xeon)."]}}